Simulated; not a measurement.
{"formula": "La6Mg5In", "space_group": "Cmmm", "property": "Bader charges", "method": {"name": "r²SCAN, with Bader's analysis of the density", "program": "our DFT code", "known_error": "In our tests on over 100 crystals, our DFT code's and VASP's mean charges of an element differed by 0.01 e in the median, and by about 0.3 e at most, in perchlorates, where our DFT code's match a calculation with all the electrons."}, "notes": ["Sites are numbered by element in the order of the structure's list, and are given only where an element's atoms differ by 0.05 e or more.", "A Bader charge is not an oxidation state: in a salt it's usually smaller, and in an alloy it also counts how the atoms share the space.", "Our own script averages the atoms' charges, and gives any maximum of the density on a bond between two like atoms of a non-metal or metalloid to those atoms.", "Electrons between the atoms, as in an electride, count as an atom's unless the density has a maximum there."], "values": {"mean_charges_e": {"La": 0.76, "Mg": -0.57, "In": -1.71}, "charges_of_unlike_sites_e": {"La1": 0.82, "La2": 0.73, "Mg1": -0.55, "Mg2": -0.63, "Mg3": -0.51}, "mean_basin_volumes_Å3": {"La": 31.5, "Mg": 29.2, "In": 41.2}}, "structure": {"cell": {"a": 5.618, "b": 16.865, "c": 7.943}, "sites": [["La", "4k", 0, 0, 0.2535], ["La", "8n", 0, 0.3344, 0.2505], ["Mg", "2b", 0.5, 0, 0], ["Mg", "4i", 0, 0.1668, 0], ["Mg", "4j", 0, 0.1705, 0.5], ["In", "2c", 0.5, 0, 0.5]], "relaxed_in": "r²SCAN", "starting_structure": "a calculated one from the Alexandria database"}, "ground_state": {"method": "r²SCAN", "program": "our DFT code", "energy_above_hull_meV_per_atom": 10, "magnetic_order": "none"}, "run_times": {"this_property": ["Our DFT code, r²SCAN single point with Bader charges (12 atoms, 300 k-points): 15 s on 16 vCPUs (AMD EPYC)."]}}